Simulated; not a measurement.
{"formula": "Mg3Fe4V6O24", "space_group": "P-1", "property": "Bader charges", "method": {"name": "r²SCAN+U (U = 2.5 eV on Fe and 1 eV on V), with Bader's analysis of the density", "program": "our DFT code", "known_error": "In our tests on over 100 crystals, our DFT code's and VASP's mean charges of an element differed by 0.01 e in the median, and by about 0.3 e at most, in perchlorates, where our DFT code's match a calculation with all the electrons."}, "notes": ["Sites are numbered by element in the order of the structure's list, and are given only where an element's atoms differ by 0.05 e or more.", "A Bader charge is not an oxidation state: in a salt it's usually smaller, and in an alloy it also counts how the atoms share the space.", "Our own script averages the atoms' charges, and gives any maximum of the density on a bond between two like atoms of a non-metal or metalloid to those atoms.", "The remaining notes are on the crystal's structure and ground state.", "In our tests on oxides, the gap in r²SCAN with a U missed measured ones by 0.5 eV on average, and was about as often too wide as too narrow.", "r²SCAN+U can choose the wrong magnetic order, or give one to a crystal that really has none."], "structure": {"cell": {"a": 6.657, "b": 8.053, "c": 9.738, "alpha": 105.12, "beta": 106.13, "gamma": 101.99}, "sites": [["Mg", "1a", 0, 0, 0], ["Mg", "2i", 0.2784, 0.7967, 0.2902], ["Fe", "2i", 0.0495, 0.7133, 0.5168], ["Fe", "2i", 0.3804, 0.4552, 0.1107], ["V", "2i", 0.0997, 0.5916, 0.8322], ["V", "2i", 0.225, 0.1559, 0.7739], ["V", "2i", 0.3953, 0.2271, 0.3707], ["O", "2i", 0.0123, 0.2142, 0.6666], ["O", "2i", 0.0692, 0.5518, 0.6421], ["O", "2i", 0.1194, 0.8017, 0.9141], ["O", "2i", 0.1313, 0.5357, 0.1527], ["O", "2i", 0.1866, 0.9384, 0.6922], ["O", "2i", 0.219, 0.1997, 0.9583], ["O", "2i", 0.2325, 0.2796, 0.4689], ["O", "2i", 0.2584, 0.0184, 0.2349], ["O", "2i", 0.332, 0.5361, 0.9225], ["O", "2i", 0.3589, 0.7692, 0.4995], ["O", "2i", 0.4425, 0.3753, 0.2789], ["O", "2i", 0.473, 0.2684, 0.7719]], "relaxed_in": "r²SCAN+U (U = 2.5 eV on Fe and 1 eV on V)", "starting_structure": "a calculated one from the Materials Project"}, "values": {"mean_charges_e": {"Mg": 1.78, "Fe": 2.0, "V": 2.31, "O": -1.13}, "charges_of_unlike_sites_e": {"O1": -1.2, "O2": -1.12, "O3": -1.01, "O4": -1.19, "O5": -1.0, "O6": -1.19, "O7": -1.03, "O8": -1.22, "O9": -1.18, "O10": -1.23, "O11": -1.06, "O12": -1.16}, "mean_basin_volumes_Å3": {"Mg": 5.2, "Fe": 7.7, "V": 7.4, "O": 15.2}}, "ground_state": {"method": "r²SCAN+U", "program": "our DFT code", "energy_above_hull_meV_per_atom": 2, "magnetic_order": "antiferromagnetic"}, "run_times": {"this_property": ["Our DFT code, r²SCAN+U single point with Bader charges (37 atoms, 96 k-points, spin-polarised): 4.6 min on 16 vCPUs (AMD EPYC)."]}}